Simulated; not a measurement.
{"material": "amorphous SiO₂/largely crystalline HfO₂ with an oxide layer of 75% Ti and 25% Nb", "family": "dipole layers between amorphous silica and largely crystalline hafnia", "design": {"dopant": "Ti", "codopant": "Nb", "share": 25}, "added_cations_1e14_per_cm2": {"Nb": 1.81, "Ti": 5.44}, "method": "Learned potentials made this structure. NEP89 quenched the two films, and PET-MAD relaxed them, and then, with every mass set to 25 u, melted the middle of the stack at 5000 K, held it at 3200 K for 4.5 ps, cooled it to 1400 K in 9 ps and then to 100 K, and relaxed it. r²SCAN at 500 eV (PAW, Γ point, dipole correction) then relaxed it for up to 12 steps, towards 0.12 eV/Å. Atoms tagged 0 stayed where the potentials put them, and those tagged 2 moved as one body. The undoped stacks' and crystalline oxides' values were calculated beforehand in the DFT code, with the same PAW files. A threshold shift is the vacuum step of a blank, which is the same stack with a layer of HfO₂, less this stack's.", "check_against_measurements": "This method missed its check: for six elements, differences between mean shifts were 0.32 V off, where 0.25 was allowed and predicting no change gives 0.44. That supports a large change's direction, and not its size. The other quantities are unchecked. No measured shift was compared for Nb. Measured with Ti alone, in other stacks: about +0.25 V for 1 nm of its oxide (Maeng et al., Applied Physics Letters 96, 082905, 2010).", "limits": "There is no silicon channel, gate metal or fixed charge, and the layer was put at the interface by hand. The potentials have no explicit long-range electrostatics. PET-MAD's energies favour large dipoles more than r²SCAN's do, so it probably exaggerates differences between layers. The slab's free faces can set its gap. The melt's height is fixed by an assumed volume for each oxide, which the added thickness mostly repeats.", "note": "This is one small glass. Its step scatters from glass to glass by 0.6 to 1.2 V, depending on the layer, so only the mean of many is a prediction. A state's shares are as the DFT code divides it among the atoms, and another division would give other shares.", "zero_of_the_shifts": "The blank only adds HfO₂ to HfO₂, which should shift nothing, yet its vacuum step lies 0.26 ± 0.05 V from that of the stack with no layer, for an unknown cause. So the zero of these shifts is unsure by about that much, and those from the blank were mostly more negative than the measured ones. This layer's mean shift is negative from the blank and positive from the stack with no layer, so the calculation doesn't show which way it moves a threshold.", "threshold_shift_of_all_cells_V": {"mean": -0.107, "standard_error": 0.066, "cells": 125, "mean_from_the_stack_with_no_layer": 0.155}, "r2SCAN": {"vacuum_step_hafnia_less_silica_eV": -0.298, "slab_gap_eV": 2.837, "highest_filled_state_shares": {"O": 0.95, "Si": 0.0, "Hf": 0.05, "Ti": 0.0, "Nb": 0.0}, "lowest_empty_state_shares": {"O": 0.24, "Si": 0.0, "Hf": 0.03, "Ti": 0.57, "Nb": 0.16}, "threshold_shift_V": -1.379, "largest_force_left_eV_per_angstrom": 0.119, "dopants": {"Nb": {"effective_coordination_number": 5.25, "oxygen_bond_angstrom": 1.956, "share_of_its_oxygens_on_Si": 0.0, "share_of_its_oxygens_on_Hf": 0.6}, "Ti": {"effective_coordination_number": 4.4, "oxygen_bond_angstrom": 1.87, "share_of_its_oxygens_on_Si": 0.0, "share_of_its_oxygens_on_Hf": 0.81}}, "Si_O_Si_bridges": 48, "oxygens_on_one_Si": 0, "O_O_bonds": 0}, "structure_from_the_learned_potentials": {"cell_angstrom": [10.5, 10.5, 29.0], "elements": "O O O O Si O O Si Si Si O O Si O O O O Si Si O O O O O Si Si O Si O O O O O Si Si Si O Si Si Si Si O O O O O O Si O O O O O O O O O O Si Si Si O O Si O O Si O O O Si O O O Hf O O Hf O O O Hf O O Hf O Hf Hf O O O O Hf Hf Hf O O O Hf Hf O O O O O O O Hf Hf Hf Hf O O Hf Hf O O O O Hf O O Hf Hf O Hf O Hf O O O Hf O O O O O O Hf O O O O O O Ti O O O O O Nb O Nb O O Ti O O O Ti Ti Ti O O O Ti O O", "tags": "0100101111100111011011101001101010000000011100100110101000010000011011102121121212222122211211122112222222111111122211111211211212121212222212111111111111111111111111111", "positions_angstrom": [[6.782, 2.084, 7.364], [9.517, 8.422, 10.415], [2.41, 1.189, 8.161], [6.141, 0.869, 5.124], [1.243, 6.426, 11.905], [6.708, 7.78, 6.393], [5.423, 7.368, 12.159], [10.474, 0.901, 11.374], [10.354, 5.289, 9.64], [6.599, 8.421, 11.709], [2.5, 3.194, 11.79], [4.824, 8.987, 5.245], [7.979, 6.825, 6.811], [4.996, 2.086, 11.848], [4.559, 6.086, 9.938], [0.948, 6.304, 10.309], [10.348, 5.186, 8.046], [2.494, 0.321, 9.558], [8.451, 7.414, 9.714], [9.706, 1.882, 7.767], [1.408, 0.808, 10.637], [9.647, 2.066, 15.85], [8.887, 5.88, 10.101], [5.014, 4.557, 7.561], [5.286, 0.709, 10.98], [10.426, 5.354, 6.431], [1.465, 5.712, 5.979], [0.916, 3.563, 11.748], [2.189, 9.291, 9.155], [2.702, 5.34, 8.257], [0.252, 3.846, 10.281], [10.083, 3.88, 5.874], [0.086, 2.262, 12.283], [9.359, 0.531, 8.601], [7.016, 2.098, 5.751], [4.957, 0.007, 5.852], [5.346, 5.989, 5.303], [6.513, 0.741, 8.221], [1.21, 9.049, 7.885], [5.143, 7.518, 5.912], [9.977, 2.309, 6.22], [6.981, 7.886, 10.214], [10.126, 10.137, 12.335], [0.808, 4.973, 12.581], [9.336, 6.486, 5.935], [7.905, 10.429, 8.24], [3.882, 0.287, 10.341], [2.366, 6.455, 7.13], [0.948, 1.643, 5.885], [5.96, 9.943, 11.766], [6.207, 1.149, 9.74], [7.331, 5.355, 7.0], [0.278, 7.582, 12.54], [8.602, 1.874, 5.411], [4.088, 3.555, 9.794], [1.222, 7.476, 7.675], [6.362, 3.542, 5.351], [3.753, 7.246, 6.776], [2.174, 0.802, 6.565], [4.394, 6.262, 11.563], [5.979, 4.816, 6.281], [10.334, 9.829, 8.16], [5.356, 10.391, 7.45], [4.13, 4.898, 8.878], [1.809, 9.721, 6.537], [2.866, 6.626, 12.031], [4.054, 3.349, 11.409], [3.577, 0.885, 5.745], [9.385, 0.932, 10.173], [4.74, 4.7, 12.111], [9.61, 8.621, 12.032], [8.545, 7.534, 8.13], [7.653, 5.538, 22.049], [9.533, 6.71, 20.252], [2.401, 6.658, 22.346], [2.38, 6.977, 20.305], [7.846, 3.853, 17.826], [9.403, 1.406, 22.347], [4.428, 3.568, 14.602], [7.651, 8.065, 21.857], [9.614, 9.305, 19.81], [4.151, 4.074, 23.446], [4.143, 2.817, 21.863], [5.902, 8.03, 23.809], [2.401, 1.409, 22.347], [4.308, 6.505, 18.147], [5.903, 6.656, 22.341], [4.151, 9.323, 23.444], [2.404, 5.224, 23.876], [1.712, 2.054, 16.058], [9.351, 1.551, 20.191], [0.648, 8.064, 21.86], [3.817, 2.374, 16.066], [0.649, 2.729, 19.709], [4.023, 2.949, 19.657], [5.905, 5.222, 23.869], [0.65, 2.815, 21.865], [0.157, 3.619, 17.861], [5.689, 0.412, 18.429], [5.902, 1.406, 22.346], [9.402, 2.779, 23.817], [2.399, 8.031, 23.815], [5.902, 10.47, 23.872], [2.403, 10.472, 23.873], [4.151, 0.292, 22.054], [7.651, 2.814, 21.862], [2.283, 8.704, 18.449], [7.828, 7.824, 19.702], [6.018, 5.239, 17.713], [9.404, 5.376, 18.355], [4.108, 7.943, 19.736], [8.907, 7.449, 14.969], [4.035, 1.688, 18.142], [0.651, 9.32, 23.444], [7.652, 9.319, 23.442], [9.402, 10.469, 23.874], [4.217, 4.146, 17.359], [2.354, 1.777, 20.283], [5.909, 7.206, 20.258], [7.593, 2.485, 16.231], [3.969, 8.676, 14.938], [7.652, 0.29, 22.055], [7.608, 2.974, 19.719], [8.157, 8.532, 16.447], [9.401, 8.028, 23.812], [0.673, 7.82, 19.53], [7.306, 9.349, 18.409], [7.653, 4.072, 23.442], [5.861, 1.491, 16.469], [9.401, 5.222, 23.871], [2.374, 4.107, 19.218], [0.652, 4.071, 23.449], [0.905, 6.089, 18.374], [5.901, 2.782, 23.814], [4.767, 9.731, 19.659], [0.652, 0.288, 22.054], [0.654, 5.536, 22.055], [2.4, 2.781, 23.819], [9.404, 6.655, 22.342], [4.143, 8.066, 21.86], [7.685, 1.406, 18.275], [4.151, 5.54, 22.054], [6.891, 9.634, 15.358], [6.6, 4.321, 15.853], [2.392, 6.962, 16.38], [9.164, 0.191, 18.767], [4.518, 9.715, 17.081], [6.934, 6.768, 16.451], [0.41, 1.022, 18.334], [9.388, 10.148, 16.92], [7.174, 5.402, 13.618], [2.822, 8.73, 16.492], [7.516, 6.028, 18.857], [2.648, 5.433, 17.642], [9.452, 4.902, 15.969], [7.188, 2.527, 14.223], [0.429, 0.746, 16.505], [9.327, 7.522, 17.93], [8.036, 8.428, 12.515], [1.973, 4.538, 16.13], [0.346, 3.624, 16.119], [6.095, 3.905, 13.998], [5.116, 10.057, 15.323], [1.409, 9.794, 15.905], [5.809, 4.065, 19.47], [5.906, 1.626, 20.159], [8.012, 5.914, 15.135], [4.015, 0.875, 14.78], [9.411, 4.063, 19.939]]}, "structure_after_r2SCAN": {"cell_angstrom": [10.5, 10.5, 29.0], "elements": "O O O O Si O O Si Si Si O O Si O O O O Si Si O O O O O Si Si O Si O O O O O Si Si Si O Si Si Si Si O O O O O O Si O O O O O O O O O O Si Si Si O O Si O O Si O O O Si O O O Hf O O Hf O O O Hf O O Hf O Hf Hf O O O O Hf Hf Hf O O O Hf Hf O O O O O O O Hf Hf Hf Hf O O Hf Hf O O O O Hf O O Hf Hf O Hf O Hf O O O Hf O O O O O O Hf O O O O O O Ti O O O O O Nb O Nb O O Ti O O O Ti Ti Ti O O O Ti O O", "tags": "0100101111100111011011101001101010000000011100100110101000010000011011102121121212222122211211122112222222111111122211111211211212121212222212111111111111111111111111111", "positions_angstrom": [[6.782, 2.084, 7.364], [9.501, 8.409, 10.414], [2.41, 1.189, 8.161], [6.141, 0.869, 5.124], [1.211, 6.413, 11.906], [6.708, 7.78, 6.393], [5.387, 7.372, 12.14], [10.458, 0.887, 11.376], [10.324, 5.278, 9.641], [6.569, 8.416, 11.691], [2.468, 3.181, 11.759], [4.824, 8.987, 5.245], [7.979, 6.825, 6.811], [4.961, 2.082, 11.833], [4.545, 6.09, 9.93], [0.913, 6.292, 10.31], [10.348, 5.186, 8.046], [2.482, 0.318, 9.559], [8.434, 7.407, 9.714], [9.706, 1.882, 7.767], [1.386, 0.796, 10.627], [9.482, 2.051, 15.815], [8.854, 5.866, 10.09], [5.014, 4.557, 7.561], [5.269, 0.712, 10.97], [10.426, 5.354, 6.431], [1.465, 5.712, 5.979], [0.886, 3.552, 11.737], [2.19, 9.288, 9.148], [2.702, 5.34, 8.257], [0.217, 3.834, 10.273], [10.083, 3.88, 5.874], [0.063, 2.252, 12.277], [9.359, 0.531, 8.601], [7.016, 2.098, 5.751], [4.957, 0.007, 5.852], [5.346, 5.989, 5.303], [6.513, 0.741, 8.221], [1.21, 9.049, 7.885], [5.143, 7.518, 5.912], [9.977, 2.309, 6.22], [6.961, 7.882, 10.198], [10.107, 10.121, 12.329], [0.779, 4.958, 12.57], [9.336, 6.486, 5.935], [7.905, 10.429, 8.24], [3.872, 0.288, 10.326], [2.366, 6.455, 7.13], [0.948, 1.643, 5.885], [5.936, 9.938, 11.736], [6.194, 1.154, 9.733], [7.331, 5.355, 7.0], [0.244, 7.564, 12.542], [8.602, 1.874, 5.411], [4.075, 3.553, 9.783], [1.222, 7.476, 7.675], [6.362, 3.542, 5.351], [3.753, 7.246, 6.776], [2.174, 0.802, 6.565], [4.362, 6.26, 11.555], [5.979, 4.816, 6.281], [10.334, 9.829, 8.16], [5.356, 10.391, 7.45], [4.13, 4.898, 8.878], [1.809, 9.721, 6.537], [2.833, 6.624, 12.01], [4.021, 3.346, 11.398], [3.577, 0.885, 5.745], [9.372, 0.928, 10.173], [4.686, 4.7, 12.098], [9.583, 8.608, 12.032], [8.545, 7.534, 8.13], [7.486, 5.501, 22.011], [9.374, 6.68, 20.204], [2.235, 6.62, 22.308], [2.214, 6.932, 20.26], [7.686, 3.828, 17.798], [9.237, 1.368, 22.309], [4.272, 3.572, 14.561], [7.484, 8.027, 21.819], [9.454, 9.271, 19.75], [3.985, 4.036, 23.408], [3.976, 2.779, 21.824], [5.735, 7.992, 23.77], [2.234, 1.371, 22.309], [4.144, 6.467, 18.131], [5.737, 6.618, 22.302], [3.984, 9.285, 23.405], [2.238, 5.186, 23.837], [1.532, 2.021, 15.986], [9.185, 1.512, 20.152], [0.482, 8.026, 21.821], [3.635, 2.375, 16.025], [0.48, 2.695, 19.67], [3.854, 2.908, 19.633], [5.738, 5.184, 23.831], [0.483, 2.777, 21.826], [-0.007, 3.593, 17.83], [5.516, 0.388, 18.385], [5.736, 1.369, 22.307], [9.236, 2.741, 23.779], [2.232, 7.993, 23.777], [5.735, 10.433, 23.834], [2.236, 10.435, 23.835], [3.984, 0.254, 22.015], [7.484, 2.776, 21.823], [2.118, 8.652, 18.394], [7.66, 7.799, 19.66], [5.859, 5.205, 17.689], [9.236, 5.353, 18.337], [3.941, 7.914, 19.711], [8.747, 7.443, 14.942], [3.859, 1.671, 18.096], [0.485, 9.282, 23.406], [7.486, 9.281, 23.404], [9.236, 10.431, 23.836], [4.073, 4.134, 17.308], [2.184, 1.742, 20.236], [5.74, 7.182, 20.218], [7.428, 2.45, 16.195], [3.806, 8.656, 14.878], [7.486, 0.252, 22.017], [7.447, 2.937, 19.681], [7.972, 8.517, 16.42], [9.234, 7.99, 23.774], [0.517, 7.784, 19.498], [7.139, 9.332, 18.376], [7.487, 4.035, 23.404], [5.689, 1.488, 16.441], [9.234, 5.184, 23.833], [2.22, 4.08, 19.188], [0.486, 4.033, 23.41], [0.726, 6.078, 18.318], [5.734, 2.744, 23.775], [4.588, 9.702, 19.595], [0.486, 0.25, 22.016], [0.487, 5.499, 22.017], [2.234, 2.743, 23.781], [9.237, 6.618, 22.304], [3.977, 8.029, 21.821], [7.531, 1.38, 18.222], [3.984, 5.503, 22.016], [6.729, 9.64, 15.319], [6.458, 4.298, 15.826], [2.276, 6.901, 16.323], [9.004, 0.167, 18.72], [4.34, 9.683, 17.025], [6.755, 6.756, 16.414], [0.237, 1.006, 18.283], [9.228, 10.121, 16.866], [7.046, 5.396, 13.591], [2.666, 8.682, 16.444], [7.346, 6.0, 18.83], [2.493, 5.401, 17.617], [9.305, 4.879, 15.92], [7.022, 2.503, 14.196], [0.267, 0.709, 16.458], [9.107, 7.492, 17.888], [8.005, 8.425, 12.494], [1.836, 4.468, 16.116], [0.178, 3.597, 16.088], [5.954, 3.905, 14.002], [4.942, 10.039, 15.275], [1.259, 9.761, 15.868], [5.646, 4.025, 19.438], [5.74, 1.584, 20.113], [7.858, 5.904, 15.118], [3.856, 0.88, 14.745], [9.243, 4.029, 19.914]]}, "run_times": ["melt and quench of 2 cells with the learned potential PET-MAD, 64 runs (169 atoms): 2,472 to 5,498 s each on 4 vCPUs (AMD EPYC, Intel Xeon).", "r²SCAN relaxation, 127 runs (169 atoms): 113 to 826 s each on 16 vCPUs (AMD EPYC, Intel Xeon).", "HSE06 single point, 4 runs (169 atoms): 507 to 950 s each on 16 vCPUs (AMD EPYC, Intel Xeon)."]}